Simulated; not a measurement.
{"subject": "Diffusion of Nb in place of Al, with one Al vacancy, along the coincidence interface of Al3Sc(111) with O-terminated α-quartz SiO2(0001)", "series": ["Vacancies, alone or with a guest, diffusing along the coincidence interface of Al3Sc(111) with O-terminated α-quartz SiO2(0001), in which the moving element changes", "Diffusion of Nb in place of Al, with one Al vacancy, along interfaces of Al3Sc (L12), in which the liner or cap changes"], "method": "Plane-wave PAW r²SCAN, at a cutoff of 540 eV, with no spin–orbit coupling, zero-point energy, tunnelling or entropy. The periodic cell has 148 sites and one defect, 10.0 Å from its images. Its size is fixed, as are the atoms at its second interface, 15.5 Å away through the Al3Sc and 10.6 Å on the other side. The perfect crystal's cell has 108 sites, and meshes that are about as dense. A learned potential proposed the defect's forms and the hops between them, some of several atoms at once, from 4.5 Å into the Al3Sc, where heights are negative, to 1.0 Å beyond the interface. The guest wasn't tried on the sites of the SiO2 or inside that, where it may lie lower. An optimiser of ours then relaxed on r²SCAN's forces the forms that might be lowest, and the forms and saddles of the lowest routes, aiming at 0.03 eV/Å, on 4 k-points and with a Gaussian smearing of 0.25 eV. Those runs had no spin. It passed by those of the host's hops that the potential, corrected by the case's DFT results, put about 0.3 eV or more under their route's top. For some lesser hop it found only a path that stays under the route's top, and no saddle. Hops in which atoms pass from site to site in a ring round the cell, or that take an antisite about half its width from the rest of the defect, were left out. Each relaxed hop was traced from end to end, in steps that move no atom by more than about 1 Å, so a short one may have no points but its ends and its top. No frequencies were calculated. Each energy is a single point on 27 k-points, with a search for lower electronic states, extrapolated from a smearing of 0.15 eV. There the program solves a few k-points and interpolates to the rest, and the search's trials take a coarser mesh. The other methods are such single points on r²SCAN's deciding structures, on 27 k-points, scaled to their own volume of Al3Sc: PBEsol (510 eV, lengths × 0.9961) and RPBE (510 eV, lengths × 1.0128). Lengths, charges and moments are r²SCAN's. A route is a chain of hops that carries Nb on without end, at least partly along the named direction, and its migration barrier is its highest point over that defect's lowest form. A guest and its vacancy or extra atom travel together, within about half the cell's width, so routes on which they part are left out. Of the host's atoms only Al was sent from site to site, so forms and routes with antisites weren't sought, though any that turned up count. They could raise or lower the barrier. Each migration barrier counts from the lowest state in its own cell, so where the interface binds the mover it can have a higher one than the crystal and still carry more.", "known_errors": "In random cases without a gap, a second search, twice as hard and on another potential, changed the easiest direction's value by 0.03 eV on average (2% of the mean value), and by over 0.1 eV in 4 of 32, and the other direction's by 0.02 eV on average (1% of the mean value), and by over 0.1 eV in 3 of 32. In tests, mostly of metals' grain boundaries, a new search in a cell of about twice the area changed the easiest direction's value by 0.15 eV on average (8% of the mean value), and by over 0.1 eV in 7 of 12, and the other direction's by 0.13 eV on average (6% of the mean value), and by over 0.1 eV in 3 of 11. One ordered boundary or interface at 0 K isn't a real one, which is more disordered and has many routes. ", "lab_check": "This sort missed its lab check, of activation energies along wires' interfaces. Differences between liners or caps were off by 0.39 eV, or 128% of their measured size. Real liners and caps are often amorphous, and ours are crystals.", "clean_interface": {"method": "r²SCAN", "surface_cells_of_wire_and_partner": [3, 4], "angle_between_their_shortest_lattice_vectors_deg": 30.0, "wire_strain_percent": 0, "partner_principal_strains_percent": [1.7, 1.7], "wire_thickness_A": 15.5, "partner_thickness_A": 10.6, "wire_atoms_in_a_full_layer": 12, "wire_atoms_added_at_the_interface": 8, "wires_outer_layers": [{"atoms": 8, "spacing_from_the_partners_first_layer_A": 1.27}], "pairs_across_the_interface": {"Al-O": {"shortest_A": 1.75, "within_2.24_A": {"pairs_per_nm2": 10.4, "mean_A": 1.86}}, "Al-Si": {"shortest_A": 2.98}, "Sc-O": {"shortest_A": 2.05, "within_2.83_A": {"pairs_per_nm2": 6.9, "mean_A": 2.21}}, "Sc-Si": {"shortest_A": 3.06, "within_3.37_A": {"pairs_per_nm2": 2.3, "mean_A": 3.07}}}, "work_of_parting_one_layer_within_the_wire_J_m2": 2.08, "partner": "Every layer of it has distorted, by 0.23 to 0.9 Å.", "found_by": "learned potentials' searches over translations and the number of the wire's formula units, with the lowest forms relaxed in r²SCAN. The orientation and termination were chosen, and the interface was kept sharp."}, "doubts": ["Some of these results are doubtful; see the notes after them."], "in_the_perfect_crystal": [{"defect": "Nb in place of Al, with one Al vacancy", "searched": {"PET-MAD": {"starts": 30, "forms": 9, "paths": 21}, "r²SCAN": {"forms": 5, "paths": 3}}, "forms": [{"form": "A", "Nb": {"neighbours_A": {"Al": [2.83, 2.83, 2.83, 2.83, 2.83, 2.83, 2.84, 2.84], "Sc": [2.92, 2.92, 2.96, 2.96]}, "next_atom_beyond_those_A": 4.06, "Voronoi_volume_A3": 16.7, "from_the_nearest_Al_site_A": 0.01, "Bader_charge_e": -0.38}, "emptiest_Al_site_before_it_was_emptied": {"neighbours_A": {"Sc": [2.89, 2.89, 2.89, 2.89], "Al": [2.89, 2.89, 2.89, 2.89, 2.89, 2.89, 2.89, 2.89]}, "next_atom_beyond_those_A": 4.09, "Voronoi_volume_A3": 17.1}, "nearest_atom_to_that_site_now_A": 2.86, "Nb_to_that_A": 4.07, "over_the_lowest_form_eV": {"r²SCAN": 0.0}}, {"form": "B", "Nb": {"neighbours_A": {"Al": [2.8, 2.8, 2.83, 2.84, 2.87, 2.87, 2.89], "Sc": [2.93, 2.93, 2.96, 2.96]}, "next_atom_beyond_those_A": 3.93, "Voronoi_volume_A3": 18.5, "from_the_nearest_Al_site_A": 0.1, "Bader_charge_e": -0.33}, "emptiest_Al_site_before_it_was_emptied": {"neighbours_A": {"Sc": [2.89, 2.89, 2.89, 2.89], "Al": [2.89, 2.89, 2.89, 2.89, 2.89, 2.89, 2.89, 2.89]}, "next_atom_beyond_those_A": 4.09, "Voronoi_volume_A3": 17.1}, "nearest_atom_to_that_site_now_A": 2.8, "Nb_to_that_A": 2.8, "over_the_lowest_form_eV": {"r²SCAN": 0.54}}], "main_hops": [{"hop": 1, "between_forms": ["one that isn't listed", "B"], "atoms_that_move_A": [["Al", 2.83]], "Al_at_the_top": {"neighbours_A": {"Al": [2.51, 2.52, 2.92], "Sc": [2.79, 2.79], "Nb": [2.83]}, "next_atom_beyond_those_A": 3.46, "Voronoi_volume_A3": 21.5, "Bader_charge_e": -0.75}, "top_over_the_lowest_form_eV": {"r²SCAN": 1.3}}, {"hop": 2, "between_forms": ["B", "B"], "atoms_that_move_A": [["Nb", 2.7]], "Nb_at_the_top": {"neighbours_A": {"Al": [2.62, 2.62, 3.02, 3.02, 3.14, 3.15], "Sc": [2.75, 2.75]}, "next_atom_beyond_those_A": 3.74, "Voronoi_volume_A3": 21.4, "Bader_charge_e": -0.57}, "top_over_its_two_ends_eV": {"r²SCAN": [0.82, 0.82]}, "top_over_the_lowest_form_eV": {"r²SCAN": 1.36}}], "lowest_route_in_any_direction": {"hops_in_a_repeat": 6, "repeat_A": 4.09, "highest_hop": 2, "migration_barrier_eV": {"r²SCAN": 1.36, "PBEsol": 1.31, "RPBE": 1.34}}}], "at_the_interface": [{"defect": "Nb in place of Al, with one Al vacancy", "searched": {"PET-MAD": {"starts": 242, "forms": 288, "paths": 412}, "r²SCAN": {"forms": 31, "paths": 13, "further_tops_looked_at": 40}}, "forms": [{"form": "A", "Nb": {"height_A": -2.77, "neighbours_A": {"Al": [2.67, 2.68, 2.84, 2.85, 2.9, 2.92, 3.03, 3.1, 3.34], "Sc": [2.94, 2.96, 3.17]}, "next_atom_beyond_those_A": 4.03, "Voronoi_volume_A3": 17.9, "from_the_nearest_Al_site_A": 0.21}, "emptiest_Al_site_before_it_was_emptied": {"height_A": -0.8, "neighbours_A": {"O": [1.89]}, "next_atom_beyond_those_A": 2.56, "Voronoi_volume_A3": 19.0}, "nearest_atom_to_that_site_now_A": 2.28, "Nb_to_that_A": 4.42, "over_the_lowest_form_eV": {"r²SCAN": 0.0}}, {"form": "B", "Nb": {"height_A": -0.78, "neighbours_A": {"O": [2.21, 2.42], "Al": [2.63, 2.74, 2.76, 2.85]}, "next_atom_beyond_those_A": 2.99, "Voronoi_volume_A3": 16.6, "from_the_nearest_Al_site_A": 1.29}, "emptiest_Al_site_before_it_was_emptied": {"height_A": -0.95, "neighbours_A": {"O": [1.94]}, "next_atom_beyond_those_A": 2.59, "Voronoi_volume_A3": 16.2}, "nearest_atom_to_that_site_now_A": 2.03, "Nb_to_that_A": 3.85, "host_atoms_well_off_their_sites": 1, "over_the_lowest_form_eV": {"r²SCAN": 1.57}}, {"form": "C", "Nb": {"height_A": -2.5, "neighbours_A": {"Al": [2.8, 2.81, 2.85, 2.93, 2.97, 2.97, 3.09, 3.2], "Sc": [2.95, 2.98, 3.48]}, "next_atom_beyond_those_A": 3.85, "Voronoi_volume_A3": 20.9, "from_the_nearest_Al_site_A": 0.56, "moment_muB": 0.68}, "emptiest_Al_site_before_it_was_emptied": {"height_A": -0.95, "neighbours_A": {"O": [1.94]}, "next_atom_beyond_those_A": 2.59, "Voronoi_volume_A3": 16.2}, "nearest_atom_to_that_site_now_A": 2.3, "Nb_to_that_A": 4.21, "host_atoms_well_off_their_sites": 2, "over_the_lowest_form_eV": {"r²SCAN": 2.53}}], "main_hops": [{"hop": 1, "between_forms": ["B", "C"], "atoms_that_move_A": [["Al", 2.37], ["Al", 2.14], ["Nb", 1.86]], "Nb_at_the_top": {"height_A": -1.16, "neighbours_A": {"O": [2.22, 2.99], "Al": [2.65, 2.67, 2.77, 2.83, 2.87], "Sc": [2.94]}, "next_atom_beyond_those_A": 3.19, "Voronoi_volume_A3": 17.2}, "top_over_its_two_ends_eV": {"r²SCAN": [1.56, 0.6]}, "top_over_the_lowest_form_eV": {"r²SCAN": 3.13}}], "lowest_route_along_[10-1]": {"highest_hop": 1, "migration_barrier_eV": {"r²SCAN": 3.13, "PBEsol": 2.89, "RPBE": 3.15}}, "lowest_route_along_[-12-1]": {"highest_hop": 1, "migration_barrier_eV": {"r²SCAN": 3.13, "PBEsol": 2.89, "RPBE": 3.15}}}], "result": {"in the perfect crystal": {"migration_barrier_eV": {"r²SCAN": 1.36, "PBEsol": 1.31, "RPBE": 1.34}}, "along [10-1]": {"migration_barrier_eV": {"r²SCAN": 3.13, "PBEsol": 2.89, "RPBE": 3.15}}, "along [-12-1]": {"migration_barrier_eV": {"r²SCAN": 3.13, "PBEsol": 2.89, "RPBE": 3.15}}, "easiest_top_over_the_lowest_state_in_the_perfect_crystal_eV": {"r²SCAN": 0.74, "PBEsol": 0.8, "RPBE": 0.87}, "easiest_direction_less_the_perfect_crystal_eV": {"r²SCAN": 1.77, "PBEsol": 1.58, "RPBE": 1.81}, "with_the_segregation_energy_counted": {"about": "That difference plus the segregation energy is the change in the activation energy of the flux that this defect carries, while it's dilute and in equilibrium with the perfect crystal. A strongly bound one soon fills its sites, and then gains less. Another defect may carry more.", "easiest_direction_less_the_perfect_crystal_eV": {"r²SCAN": -0.61, "PBEsol": -0.51, "RPBE": -0.47}, "agreement": "The methods agree on the sign. In r²SCAN, PBEsol and RPBE that flux has a lower activation energy along the interface. They span 0.14 eV, or 23% of the largest."}, "log10_rates": {"about": "The common logarithm of (kT/h) exp(−E/kT), per second, with that migration barrier as E. The prefactor is assumed, and entropies and correlation are left out, so it may be off by a few powers of ten. It's for a defect that is already there.", "at_100_C": {"easiest direction": {"r²SCAN": -29.4, "PBEsol": -26.1, "RPBE": -29.7, "spread": 3.6}, "perfect crystal": {"r²SCAN": -5.5, "PBEsol": -4.8, "RPBE": -5.2, "spread": 0.7}}, "at_400_C": {"easiest direction": {"r²SCAN": -10.3, "PBEsol": -8.5, "RPBE": -10.4, "spread": 1.9}, "perfect crystal": {"r²SCAN": 3.0, "PBEsol": 3.3, "RPBE": 3.1, "spread": 0.3}}}}, "structures": {"of": "Nb in place of Al, with one Al vacancy, at the interface, relaxed in r²SCAN", "cell_A": [[8.6688, 5.0049, 0.0], [-8.6688, 5.0049, 0.0], [-0.9895, 0.6145, 26.0755]], "interface_at_z_A": 13.04, "symbols": "Sc Sc Sc Si Si Si Si O O O O O O O O Al Al Al Al Al Al Al Al Al Sc Sc Sc Sc Sc Sc Sc Sc Sc Sc Sc Sc Sc Sc Sc O O O O O O O O Si Si Si Si O O O O O O O O Si Si Si Si O O O O O O O O Si Si Si Si O O O O O O O O Si Si Si Si O O O O O O O O Sc Sc Al Al Al Al Al Al Al Al Al Al Al Al Al Al Al Al Al Al Al Al Al Al Al Al Al Al Al Al Al Al Al Al Al Al Al Al Al Al Al Al Al Al Al Al Al Al Al Al Al Nb", "lowest_form_A": [[6.62, 5.9, 24.07], [3.77, 0.8, 24.43], [0.77, 5.94, 24.16], [2.35, 1.06, 21.57], [6.81, -1.49, 21.54], [7.24, 3.11, 21.75], [2.38, 6.01, 21.69], [2.1, 2.58, 21.96], [6.52, -0.01, 22.06], [7.32, 4.43, 22.68], [1.9, 7.37, 22.42], [2.56, 5.07, 23.05], [7.75, 2.05, 22.97], [7.21, -2.46, 22.8], [2.21, 0.18, 22.99], [-0.45, 3.31, 24.2], [0.95, 0.93, 24.43], [4.86, -1.76, 24.42], [5.02, 3.24, 24.4], [6.53, 0.67, 23.71], [2.22, 3.28, 23.62], [2.31, 8.43, 23.85], [3.84, 5.72, 24.38], [-0.73, 8.46, 24.28], [1.81, 8.49, 0.43], [7.59, -1.4, 0.39], [4.66, 3.51, 0.63], [4.68, 6.87, 2.9], [1.8, 1.89, 2.86], [7.59, 1.9, 2.87], [7.56, 5.23, 5.22], [4.69, 0.21, 5.22], [1.8, 5.23, 5.24], [1.78, 8.58, 7.51], [7.57, -1.43, 7.58], [4.66, 3.55, 7.61], [4.7, 6.92, 10.07], [1.78, 1.85, 9.87], [7.51, 1.9, 9.83], [3.41, 3.05, 13.68], [-0.29, 5.38, 13.65], [0.35, -0.07, 13.3], [4.21, -2.21, 13.38], [0.72, 2.98, 13.44], [5.31, 1.28, 13.36], [6.3, 6.26, 13.79], [1.57, 7.83, 14.28], [0.31, 4.19, 14.5], [4.37, 2.06, 14.47], [4.98, 6.84, 14.48], [0.57, 9.02, 14.66], [3.58, 0.82, 15.14], [7.88, -1.59, 15.4], [7.8, 3.47, 15.14], [3.89, 5.76, 15.01], [1.51, 4.7, 15.43], [5.3, 2.81, 15.54], [5.37, -2.24, 15.76], [1.13, 0.04, 15.79], [2.57, 0.52, 16.37], [6.72, -1.76, 16.49], [6.65, 3.3, 16.26], [2.77, 5.42, 16.13], [2.44, 1.85, 17.27], [6.41, -0.33, 17.14], [6.36, 4.72, 16.98], [2.32, 6.78, 16.91], [3.32, 4.37, 17.24], [7.11, 2.22, 17.36], [7.19, -2.85, 17.59], [3.18, -0.7, 17.23], [2.85, 3.13, 18.16], [6.97, 0.81, 18.13], [6.98, 5.65, 18.14], [2.81, 7.92, 17.93], [4.08, 2.78, 19.15], [-0.24, 5.39, 18.68], [-0.28, 10.01, 18.58], [4.15, 7.4, 18.66], [1.56, 3.53, 19.03], [5.92, 0.92, 19.34], [5.98, 5.7, 19.43], [1.66, 8.22, 19.02], [0.46, 4.43, 19.77], [4.9, 1.83, 20.18], [4.85, 6.74, 19.94], [0.58, 9.22, 19.69], [3.86, 0.89, 20.99], [-0.64, 3.48, 20.46], [-0.39, 8.24, 20.54], [3.73, 5.98, 20.83], [1.14, 5.4, 20.87], [5.77, 2.77, 21.19], [5.5, -2.12, 20.84], [1.3, 0.35, 20.57], [4.45, -0.39, 12.36], [7.94, -3.44, 12.81], [3.25, 1.01, 0.57], [4.7, -1.45, 0.63], [0.34, 1.07, 0.5], [0.36, 6.05, 0.49], [1.83, 3.6, 0.49], [6.13, 1.08, 0.61], [6.17, 6.03, 0.57], [7.55, 3.58, 0.47], [3.31, 6.04, 0.42], [6.15, -0.64, 2.88], [7.59, -3.11, 2.85], [3.23, -0.63, 2.88], [3.22, 4.39, 2.88], [4.69, 1.87, 2.91], [0.35, 4.39, 2.85], [0.35, 9.4, 2.85], [1.8, 6.88, 2.85], [6.13, 4.39, 2.92], [0.34, 2.74, 5.22], [1.78, 0.22, 5.2], [6.14, -2.28, 5.23], [6.12, 2.72, 5.23], [7.58, 0.22, 5.23], [3.24, 2.73, 5.23], [3.25, 7.71, 5.25], [4.67, 5.23, 5.27], [0.35, 7.73, 5.21], [3.23, 1.05, 7.55], [4.7, -1.47, 7.57], [0.3, 1.05, 7.58], [0.41, 6.07, 7.64], [1.79, 3.58, 7.61], [6.09, 1.03, 7.57], [6.09, 6.06, 7.64], [7.53, 3.57, 7.54], [3.18, 6.06, 7.76], [6.17, -0.62, 10.05], [7.56, -3.11, 9.96], [3.28, -0.64, 9.77], [3.17, 4.45, 10.16], [4.61, 1.84, 9.92], [0.43, 4.46, 9.95], [0.23, 9.37, 9.83], [0.06, 6.23, 12.17], [6.08, 4.39, 10.1], [2.5, 7.48, 12.8], [6.21, 2.08, 12.05], [2.23, 2.76, 12.42], [1.64, -0.11, 11.94], [1.77, 7.02, 10.27]], "top_of_the_easiest_route_A": [[6.62, 5.9, 24.07], [3.77, 0.8, 24.43], [0.77, 5.94, 24.16], [2.35, 1.06, 21.57], [6.81, -1.49, 21.54], [7.24, 3.11, 21.75], [2.38, 6.01, 21.69], [2.1, 2.58, 21.96], [6.52, -0.01, 22.06], [7.32, 4.43, 22.68], [1.9, 7.37, 22.42], [2.56, 5.07, 23.05], [7.75, 2.05, 22.97], [7.21, -2.46, 22.8], [2.21, 0.18, 22.99], [-0.45, 3.31, 24.2], [0.95, 0.93, 24.43], [4.86, -1.76, 24.42], [5.02, 3.24, 24.4], [6.53, 0.67, 23.71], [2.22, 3.28, 23.62], [2.31, 8.43, 23.85], [3.84, 5.72, 24.38], [-0.73, 8.46, 24.28], [1.88, 8.53, 0.44], [7.65, -1.36, 0.39], [4.75, 3.55, 0.67], [4.81, 6.92, 2.9], [1.92, 1.96, 2.89], [7.7, 1.96, 2.89], [7.75, 5.31, 5.26], [4.86, 0.29, 5.26], [1.95, 5.31, 5.27], [2.04, 8.68, 7.6], [7.78, -1.33, 7.73], [4.89, 3.69, 7.61], [4.86, 7.0, 10.0], [2.02, 1.74, 9.99], [8.0, 2.07, 10.08], [3.13, 3.0, 13.86], [-0.67, 5.62, 14.13], [-0.21, 0.2, 13.21], [3.75, -2.29, 13.37], [0.58, 3.36, 13.38], [5.11, 1.33, 13.2], [5.79, 6.13, 13.66], [0.92, 7.91, 13.85], [0.04, 4.29, 14.62], [4.22, 1.99, 14.4], [4.53, 6.81, 14.46], [0.18, 9.18, 14.46], [3.47, 0.64, 14.95], [7.58, -1.83, 15.12], [7.47, 3.69, 15.16], [3.56, 5.7, 15.13], [1.17, 4.58, 15.73], [5.13, 2.61, 15.58], [5.11, -2.29, 15.67], [1.0, 0.06, 15.55], [2.44, 0.41, 16.19], [6.52, -1.94, 16.37], [6.46, 3.17, 16.28], [2.5, 5.31, 16.29], [2.39, 1.72, 17.15], [6.44, -0.52, 17.1], [6.12, 4.45, 17.21], [2.11, 6.67, 17.08], [3.2, 4.26, 17.28], [7.11, 2.02, 17.22], [7.04, -3.09, 17.36], [2.99, -0.84, 17.03], [2.79, 2.96, 18.14], [6.97, 0.66, 18.07], [6.87, 5.51, 18.15], [2.73, 7.88, 17.94], [4.04, 2.61, 19.09], [-0.24, 5.28, 18.64], [-0.33, 9.97, 18.56], [4.12, 7.42, 18.62], [1.51, 3.34, 19.04], [5.91, 0.81, 19.27], [5.97, 5.74, 19.47], [1.68, 8.28, 19.1], [0.48, 4.35, 19.76], [4.92, 1.74, 20.14], [4.83, 6.79, 19.93], [0.56, 9.26, 19.7], [3.86, 0.85, 21.0], [-0.64, 3.45, 20.48], [-0.38, 8.26, 20.55], [3.72, 6.02, 20.83], [1.19, 5.36, 20.82], [5.8, 2.71, 21.11], [5.48, -2.06, 20.82], [1.26, 0.42, 20.56], [4.15, -0.48, 12.48], [7.62, -2.94, 13.02], [3.31, 1.06, 0.57], [4.77, -1.4, 0.65], [0.4, 1.11, 0.52], [0.43, 6.08, 0.51], [1.9, 3.63, 0.49], [6.2, 1.11, 0.61], [6.25, 6.06, 0.57], [7.62, 3.61, 0.48], [3.38, 6.07, 0.43], [6.27, -0.58, 2.9], [7.71, -3.05, 2.87], [3.35, -0.57, 2.9], [3.33, 4.46, 2.9], [4.81, 1.92, 2.94], [0.46, 4.45, 2.88], [0.48, 9.46, 2.88], [1.92, 6.94, 2.88], [6.26, 4.45, 2.94], [0.52, 2.8, 5.3], [1.96, 0.31, 5.23], [6.34, -2.2, 5.25], [6.33, 2.79, 5.3], [7.75, 0.31, 5.3], [3.4, 2.82, 5.26], [3.4, 7.8, 5.24], [4.85, 5.34, 5.29], [0.53, 7.81, 5.25], [3.41, 1.21, 7.54], [4.92, -1.47, 7.51], [0.52, 1.14, 7.64], [0.56, 6.18, 7.66], [1.98, 3.64, 7.71], [6.32, 1.15, 7.69], [6.35, 6.16, 7.65], [7.82, 3.65, 7.64], [3.41, 6.13, 7.64], [6.58, -0.57, 10.54], [7.81, -3.0, 10.09], [3.44, 4.44, 10.07], [4.94, 2.08, 9.96], [0.71, 4.56, 10.24], [-0.1, 9.78, 11.4], [1.92, 8.62, 10.49], [6.37, 4.48, 9.97], [0.08, 6.63, 12.88], [5.06, 4.96, 12.32], [6.19, 2.49, 12.2], [2.22, 4.0, 12.73], [3.99, -0.32, 9.66], [2.66, 6.49, 11.88]]}, "notes_on_the_results": {"doubts": ["For Nb in place of Al, with one Al vacancy, at the interface: at its highest point in either direction the two sides have sheared by 0.4 Å, which one defect couldn't do to a wide interface, so that barrier may depend on the cell's width."]}, "run_times": ["search for forms and paths on the learned potential PET-MAD (147 atoms): 5,286 s on 16 vCPUs (Intel Xeon).", "r²SCAN relaxations of forms, paths and saddles in the DFT code, 17 runs (147 atoms): 9 to 200 s each on one H100.", "force constants on the learned potential PET-MAD, from which DFT's optimiser starts, 11 runs (147 atoms): 54 to 266 s each on 8 vCPUs (AMD EPYC, Intel Xeon).", "search for forms and paths on the learned potential PET-MAD, 17 runs (107 to 147 atoms): 2 to 2,475 s each on 8 vCPUs (AMD EPYC, Intel Xeon).", "r²SCAN single point, with a search for lower electronic states, in the DFT code, 4 runs (147 atoms): 38 to 80 s each on one H100.", "PBEsol stresses of the perfect crystal, for its lattice, in the DFT code (4 atoms): 5 s on 16 vCPUs (AMD EPYC).", "PBEsol single point, with a search for lower electronic states, in the DFT code, 2 runs (147 atoms): 20 to 22 s each on one H100.", "RPBE stresses of the perfect crystal, for its lattice, in the DFT code (4 atoms): 5 s on 16 vCPUs (AMD EPYC).", "RPBE single point, with a search for lower electronic states, in the DFT code, 2 runs (147 atoms): 21 to 23 s each on one H100.", "r²SCAN single point, with a search for lower electronic states, in the DFT code (148 atoms): 692 s on 16 vCPUs (AMD EPYC).", "PBEsol single point, with a search for lower electronic states, in the DFT code (148 atoms): 256 s on 16 vCPUs (AMD EPYC).", "RPBE single point, with a search for lower electronic states, in the DFT code (148 atoms): 283 s on 16 vCPUs (AMD EPYC).", "r²SCAN relaxations of forms, paths and saddles in the DFT code, 7 runs (107 atoms): 156 to 516 s each on 8 vCPUs (AMD EPYC 9755).", "r²SCAN single point, with a search for lower electronic states, in the DFT code, 5 runs (107 to 108 atoms): 405 to 635 s each on 8 vCPUs (AMD EPYC, AMD EPYC 9755).", "PBEsol single point, with a search for lower electronic states, in the DFT code, 4 runs (107 to 108 atoms): 174 to 283 s each on 8 vCPUs (AMD EPYC, AMD EPYC 9755).", "RPBE single point, with a search for lower electronic states, in the DFT code, 4 runs (107 to 108 atoms): 138 to 292 s each on 8 vCPUs (AMD EPYC, AMD EPYC 9755)."]}